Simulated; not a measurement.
{"formula": "PrAuSb2", "space_group": "P4/nmm", "property": "electric field gradients and quadrupole couplings", "method": {"name": "r²SCAN+rVV10", "program": "our DFT code", "known_error": "These runs use's own PAW data, which differ from the ground state's."}, "notes": ["The gradients are for atoms at rest. Vzz is the tensor's principal value of largest size. A coupling is the size of eQVzz/h, for the isotope's tabulated quadrupole moment Q (Stone, IAEA, INDC(NDS)-0833, 2021). A site's number counts its element's sites in the structure's order.", "Spin–orbit coupling is left out, which can move the gradients at and beside Au and Sb. In our tests it moved some heavy elements' by next to nothing, and Bi's in Bi₂Se₃ by over half.", "In our tests on five metals of lanthanides with 4f in the core, each relaxed in both codes, our DFT code's and VASP's gradients at atoms other than the lanthanide and Pt differed by up to a quarter, and small ones and their asymmetries by more.", "Any hyperfine field from the 4f moments of Pr is left out.", "The remaining notes are on the crystal's structure and ground state.", "Pr is calculated as trivalent, with its 4f electrons held in the core, so their moment and levels are left out. Its PAW file is pslibrary's, regenerated with an added f projector that was set by agreement with VASP.", "The ground state's values with spin–orbit coupling are our DFT code's without it, plus the changes that VASP finds in r²SCAN, since our DFT code can't add it with our PAW files that hold 4f electrons in the core."], "caution": "Some of these results are doubtful; see the notes after them.", "structure": {"origin_choice": 2, "cell": {"a": 4.403, "c": 10.494}, "sites": [["Pr", "2c", 0.25, 0.25, 0.2564], ["Au", "2a", 0.75, 0.25, 0], ["Sb", "2b", 0.75, 0.25, 0.5], ["Sb", "2c", 0.25, 0.25, 0.8286]], "relaxed_in": "r²SCAN+rVV10", "starting_structure": "a calculated one from the Materials Project"}, "values": {"sites": {"Pr": {"Vzz_1e21_V_per_m2": null}, "Au": {"Vzz_1e21_V_per_m2": -2.32, "asymmetry": 0.0, "Vzz_axis": "along c", "isotope": "197Au", "quadrupole_coupling_size_MHz": 30.7, "highest_NQR_line_MHz": 15.3}, "Sb1": {"Vzz_1e21_V_per_m2": -39.4, "asymmetry": 0.0, "isotope": "121Sb", "quadrupole_coupling_size_MHz": 517, "highest_NQR_line_MHz": 155}, "Sb2": {"Vzz_1e21_V_per_m2": 12.5, "asymmetry": 0.0, "isotope": "121Sb", "quadrupole_coupling_size_MHz": 164, "highest_NQR_line_MHz": 49.3}}}, "ground_state": {"method": "r²SCAN+rVV10", "program": "our DFT code", "energy_above_hull_meV_per_atom": 31, "magnetic_order_without_4f_moments": "none"}, "notes_on_the_results": {"notes": ["In 10²¹ V/m², Vzz comes out as +0.12 (asymmetry 0.00) at Pr. That isn't given as a value, since the 4f electrons are frozen as a round shell, which leaves out their own gradient.", "By Löwdin's projections in our DFT code, Au's d orbitals hold 9.71 electrons, and dxy + dx²−y² − (dxz + dyz)/2 − dz² is +0.04, with z along the axis of Vzz. These counts move charge from anions to cations, so they compare only between sites with like neighbours, and to about 0.03 electron. A positive imbalance makes Vzz more positive, but uneven p orbitals, which aren't counted, often outweigh it.", "The gradient at Au is less sure than the known error says. Those of linear gold(I) were 11 to 38% too small, and those of square-planar gold(III) up to 1.9 mm/s off, most of all where the measured one is near zero.", "At Sb1 and Sb2, a coarser mesh of k-points may change the gradient by up to a quarter, or by 0.04 × 10²¹ V/m² where it is small."]}, "run_times": {"this_property": ["Our DFT code, r²SCAN+rVV10 single point with electric field gradients (8 atoms, 1,960 k-points): 2.0 min on 4 vCPUs (Intel Xeon).", "Our DFT code, r²SCAN+rVV10 single point with electric field gradients on a coarser k-mesh as a check (8 atoms, 968 k-points): 64 s on 4 vCPUs (Intel Xeon).", "Our DFT code, r²SCAN+rVV10 single point (8 atoms, 432 k-points): 26 s on 4 vCPUs (AMD EPYC).", "Together these used 14 vCPU-minutes."]}}